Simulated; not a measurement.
{"formula": "Fr2KBr3", "space_group": "P-3m1", "property": "relaxed structure and formation energy", "method": {"name": "r²SCAN+rVV10", "program": "dft", "known_error": "On compounds with a large volume per atom in our tests, it missed measured formation enthalpies by 0.06 eV per atom and volumes by 1.7% on average."}, "notes": ["A learned potential took the relaxation's first steps, and DFT finished it. No distortion of lower symmetry was looked for, except any that an order of spins or orbitals brings, so the crystal may be unstable against one.", "The values with spin–orbit coupling rest on a further run, with no atom moved. All the others leave it out.", "The hull is built from a list of measured and predicted phases of these elements, in the same method. Most of those were relaxed by a learned potential and then loosely by DFT, which in a few left the potential's cell as it was.", "A label such as Br1 counts that element's sites, in the structure's order.", "The formation energy is relative to bcc Fr (a calculated form, as the solid has never been made), bcc K and solid Br₂.", "Our list of phases has no other structure of this formula, so none was compared.", "Nearly all the compounds of Fr from which the hull is built are copies of like elements' compounds, so a missing competing phase is likelier than usual.", "Francium has no stable isotope, so this crystal is radioactive.", "The gap of a halide in r²SCAN+rVV10 is typically 25 to 35% too narrow, by our tests.", "With spin–orbit coupling a gap in r²SCAN+rVV10 is usually too narrow, so it needn't be nearer the real one than the gap without."], "structure": {"cell": {"a": 4.946, "c": 12.576}, "sites": [["Fr", "2d", "1/3", "2/3", 0.3188], ["K", "1a", 0, 0, 0], ["Br", "1b", 0, 0, 0.5], ["Br", "2d", "1/3", "2/3", 0.8629]], "relaxed_in": "r²SCAN+rVV10", "before_relaxation": {"source": "a guess, made by putting other elements into another crystal's structure, with its cell estimated from like compounds, by learned potentials and a fit to DFT's volumes", "space_group": "P-3m1", "cell": {"a": 5.079, "c": 12.523}, "sites": [["Fr", "2d", "1/3", "2/3", 0.3231], ["K", "1a", 0, 0, 0], ["Br", "1b", 0, 0, 0.5], ["Br", "2d", "1/3", "2/3", 0.8566]]}}, "values": {"formation_energy_eV_per_atom": -1.939, "energy_above_hull_meV_per_atom": 49, "band_gap_eV": 4.42, "gap_is_direct": true, "least_direct_gap_eV": 4.42, "density_g_per_cm3": 4.52, "volume_Å3_per_atom": 44.41, "magnetic_order": "none", "formation_energy_with_spin_orbit_eV_per_atom": -1.939, "band_gap_with_spin_orbit_eV": 4.24, "least_direct_gap_with_spin_orbit_eV": 4.24, "dimensions_of_bonding": 3, "is_polar": false, "nearest_neighbours_Å": {"K–Br": 3.34, "Fr–Br": 3.65}, "neighbours": {"Fr": "6 Br (3 at 3.65 and 3 at 3.66 Å) [FrBr₆ octahedron, angles 85 to 95°]", "K": "6 Br at 3.34 Å [KBr₆ octahedron, angles 84 to 96°]", "Br1": "6 Fr at 3.65 Å", "Br2": "3 K at 3.34 Å and 3 Fr at 3.66 Å"}, "lowest_mixture_of_other_formulas": [{"formula": "FrBr", "space_group": "Pm-3m", "share_of_atoms": 0.667, "formation_energy_eV_per_atom": -1.992, "structure_is_by_analogy": true}, {"formula": "KBr", "space_group": "Fm-3m", "share_of_atoms": 0.333, "formation_energy_eV_per_atom": -1.979, "structure_is_from": "the Materials Project"}], "energy_above_that_mixture_meV_per_atom": 49}, "notes_on_the_results": {"notes": ["The relaxed crystal is itself among the listed phases, one built by analogy with a form of Cs₂KBr₃.", "No moments survive from a start with parallel spins.", "The band gap is direct, at Γ."]}, "run_times": {"relaxation_and_ground_state": ["The learned potential PET-MAD, first guess at the structure, which DFT may not use (6 atoms): 15 s on 4 vCPUs (AMD EPYC).", "r²SCAN+rVV10 single point, 2 runs (6 atoms): 7 s (36 k-points) and 29 s (50 k-points, spin-polarised) on 4 vCPUs (AMD EPYC).", "r²SCAN+rVV10 relaxation (6 atoms, 50 k-points, 7 steps): 39 s on 4 vCPUs (AMD EPYC).", "r²SCAN+rVV10 relaxation (6 atoms, 144 k-points, 2 steps): 13 s on 16 vCPUs (AMD EPYC).", "r²SCAN+rVV10 single point with band energies, 2 runs (6 atoms, 50 k-points): 7 s (bands at 3 k-points) and 11 s (bands at 51 k-points) on 4 vCPUs (AMD EPYC).", "r²SCAN+rVV10+SOC single point with band energies (6 atoms, 36 k-points, bands at 7 k-points): 33 s on 4 vCPUs (AMD EPYC).", "r²SCAN+rVV10+SOC single point with band energies (6 atoms, 36 k-points, with a search for the band edges over many further k-points): 78 s on 16 vCPUs (Intel Xeon).", "Together these used 34 vCPU-minutes."]}}